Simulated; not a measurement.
{"formula": "NaFePO4", "space_group": "Pnma", "property": "a calculation that gave no result", "of": {"calculation": "magnetocrystalline anisotropy", "settings": {"functional": "r2SCAN", "self-consistent": false}}, "method": {"name": "magnetocrystalline anisotropy, for the crystal as relaxed in r²SCAN+U (U = 2.5 eV on Fe)", "program": "dft"}, "notes": ["The remaining notes are on the crystal's structure and ground state.", "In our tests on oxides, the gap in r²SCAN with a U missed measured ones by 0.5 eV on average, and was about as often too wide as too narrow.", "r²SCAN+U can choose the wrong magnetic order, or give one to a crystal that really has none."], "caution": "The crystal's structure or ground state is in some doubt; see the notes after the results.", "structure": {"cell": {"a": 9.005, "b": 6.854, "c": 5.034}, "sites": [["Na", "4c", 0.1499, 0.25, 0.4707], ["Fe", "4a", 0, 0, 0], ["P", "4c", 0.3245, 0.25, 0.9664], ["O", "4c", 0.1519, 0.25, 0.9557], ["O", "4c", 0.3838, 0.25, 0.2543], ["O", "8d", 0.1204, 0.5673, 0.3203]], "relaxed_in": "r²SCAN+U (U = 2.5 eV on Fe)", "starting_structure": "a measured one from the Crystallography Open Database"}, "ground_state": {"method": "r²SCAN+U", "program": "dft", "energy_above_hull_meV_per_atom": 0, "magnetic_order": "antiferromagnetic"}, "notes_on_the_results": {"notes": ["The anisotropy is not settled, since the spins' response to spin–orbit coupling comes out unstable. An unstable response may be the method's fault, or the calculated collinear order may be no minimum.", "The remaining notes are on the crystal's structure and ground state.", "The lowest calculated mixture of competing phases rests on the fitted energy of Fe, with which that metal's compounds are usually off by 0.1 eV for each of its atoms, and seldom by over 0.3. Alloys and other metal-rich compounds of Fe are left out in r²SCAN+U, and one of them might lower the mixture."]}, "run_times": {"this_calculation": ["r²SCAN single point with force-theorem magnetic anisotropy, stopped by an error, 3 runs (28 atoms, 32 k-points, spin-polarised): 50 to 90 s each on 16 vCPUs (AMD EPYC), summing to 3.2 min."]}}